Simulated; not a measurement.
{"formula": "Ba2TiSi2O8", "space_group": "P4bm", "property": "electronic permittivity and Born charges", "method": {"name": "HSE06 perturbation theory, with the ions held, on the structure from r²SCAN", "program": "dft", "known_error": "In our tests of HSE06 on 19 crystals without moments, the electronic permittivity was typically 2% from the measured one, and at worst 35% too low."}, "notes": ["The indices and the reflectance, at normal incidence, hold well below the gap and above the vibrations, and the polarisability is by Clausius and Mossotti's relation. A single permittivity is a mean over directions, and the single index and the reflectance follow from the mean electronic permittivity. The principal indices are listed lowest first, and the birefringence is their spread.", "Tensors have x along a and y in the plane of a and b, and a Born tensor is that of the atom at its site's listed position, with a row for each direction of the field. An element's sites are numbered in the structure's order.", "The structure's stability wasn't tested in HSE06.", "The remaining notes are on the crystal's structure and ground state.", "In a wide-gap oxide of Ti, V, Nb, Ta, Mo or W, the gap in r²SCAN is typically 0 to 15% below the measured edge of absorption, by our tests."], "values": {"electronic_permittivity": 3.03, "refractive_index": 1.74, "principal_refractive_indices": [1.728, 1.745, 1.745], "birefringence": 0.017, "reflectance_below_the_gap": 0.073, "electronic_polarisability_Å3_per_formula_unit": 18.3, "electronic_permittivity_tensor": [[3.05, 0, 0], [0, 3.05, 0], [0, 0, 2.99]], "born_charges_e": [{"site": "Ba", "mean": 2.73, "tensor": [[2.73, 0.2, 0.03], [0.2, 2.73, 0.03], [0.01, 0.01, 2.71]]}, {"site": "Ti", "mean": 3.99, "tensor": [[4.36, 0.06, 0], [-0.06, 4.36, 0], [0, 0, 3.24]]}, {"site": "Si", "mean": 3.21, "tensor": [[3.35, -0.16, 0.11], [-0.16, 3.35, 0.11], [0.01, 0.01, 2.93]]}, {"site": "O1", "mean": -1.63, "tensor": [[-1.12, 0, 0], [0, -1.12, 0], [0, 0, -2.67]]}, {"site": "O2", "mean": -2.05, "tensor": [[-2.27, -0.76, 0], [-0.76, -2.27, 0], [0, 0, -1.61]]}, {"site": "O3", "mean": -1.87, "tensor": [[-1.73, -0.1, 0.01], [-0.1, -1.73, 0.01], [0, 0, -2.15]]}, {"site": "O4", "mean": -2.11, "tensor": [[-1.77, -0.61, 0.1], [-0.58, -3.07, 0], [0.09, 0.09, -1.49]]}]}, "measured": ["The measured refractive index is 1.757, for light of 852 nm polarised along c, on a single crystal (Shen et al., Crystals, 2017).", "The measured refractive index is 1.758, for light of 852 nm polarised in the basal plane, on a single crystal (Shen et al., Crystals, 2017).", "An index that is measured with visible or near-infrared light lies above its long-wavelength limit, and the more so the nearer the light is to the gap.", "Measured: refractive index 1.775 (fresnoite).", "Measured: size of the birefringence 0.01 (fresnoite, single crystal, at 589 nm, synthetic)."], "structure": {"cell": {"a": 8.552, "c": 5.214}, "sites": [["Ba", "4c", 0.1731, 0.6731, 0], ["Ti", "2a", 0, 0, 0.4595], ["Si", "4c", 0.3719, 0.8719, 0.483], ["O", "2a", 0, 0, 0.7832], ["O", "2b", 0.5, 0, 0.3673], ["O", "4c", 0.3736, 0.8736, 0.7883], ["O", "8d", 0.0772, 0.2073, 0.3516]], "relaxed_in": "r²SCAN", "starting_structure": "a measured one from the Crystallography Open Database"}, "ground_state": {"method": "r²SCAN", "program": "dft", "energy_above_hull_meV_per_atom": 0, "magnetic_order": "none"}, "run_times": {"this_property": ["HSE06 single point (26 atoms, 8 k-points): 47 s on 16 vCPUs (AMD EPYC).", "HSE06 DFPT permittivity and Born charges with their ground state (26 atoms, 8 k-points): 3.8 min on 16 vCPUs (AMD EPYC).", "Together these used 74 vCPU-minutes."]}}